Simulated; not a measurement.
{"step": "AlH(CH3)2* → Al(CH3)2* + H*", "face": "NiAl(100)", "about": "Part of a network of reactions for the thermal atomic layer deposition of NiAl on itself. The slab was cut from the crystal at rev-vdW-DF2's lattice (a = 2.881 Å), and is 8.6 Å thick, with its lowest 57% of atoms held and Al outermost. In rev-vdW-DF2 its surface energy is 26% above that of the lowest face that was tried, (110), at chemical potentials midway between those of the film's equilibria with its two neighbouring solids. In rev-vdW-DF2's tests of this slab with Cl, CO and an adatom, a finer k-mesh than the energies' moved an energy of adsorption by up to 0.02 eV (1.4%), a wider cell (where the site was the same) by 0.007 eV (0.4%), and more held layers by 0.03 eV (1.9%), where the percentages are of those energies' mean size.", "method": "Plane-wave PAW DFT in our DFT code. rev-vdW-DF2 made the structures and vibrations, from starts that learned potentials proposed, and r²SCAN+rVV10, optB88-vdW and RPBE are single points on those structures. optB88-vdW is close kin to rev-vdW-DF2, so their agreement shows little, and RPBE has no dispersion, so it binds large fragments too weakly. A star marks what is adsorbed. Each fragment is alone in its cell on a clean face, where a film that grows is crowded and rough. Energies are electronic, with no zero-point energy unless they say so. The slab is Al48Ni36, with its lowest 48 atoms held, in a cell of 1.00 nm² by 27.5 Å, with a dipole correction. Its k-mesh is 2×2 shifted for structures and 3×3 shifted for energies, which are extrapolated from a Gaussian smearing of 0.2 eV. Each energy had a search for lower electronic states. rev-vdW-DF2's also tested for a magnet, and the other methods have spin only where it found one. Wavenumbers are with the slab held still, so by the reduced mass the stretch of a bond to one of its atoms is too low, by up to about half where that atom is much the lighter. Reactants and products are each at their lowest found, and apart, from runs that aren't among those timed here. For a metal complex that any cycle doses, a whole silane, H2, O2, O3 and N2O, that is only among the forms in which it lands from the gas. Free molecules and solids were relaxed in rev-vdW-DF2 too, in cells and meshes of their own, and each method has one cutoff for them and the slab. Atoms count as bonded within 1.22 times the sum of their covalent radii plus 0.1 Å, and hollows of different stacking aren't told apart.", "search": "The learned potential PET-MAD began 18 scans and 40 guesses with the bonds half made, and refined the lowest, which it also tried at 24 other places. Another learned potential climbed from 32 copies of the lowest tops. DFT tried 3 of the lowest paths, and a lower one may exist. Moves between sites and conformers are taken to be faster than the step. One calculator jumped between all these structures, which is the likely cause of any warning on its trajectory's energy.", "known_errors": ["Against 15 barriers of small molecules on Ru, Rh, Ir and NiAl, derived from measurements (three are those of functionals that match molecular beams, one of them RPBE), the mean absolute error was 0.41 eV (46% of the mean size) in rev-vdW-DF2, 0.50 (55%) in r²SCAN+rVV10, 0.35 (39%) in optB88-vdW and 0.16 (18%) in RPBE. On average rev-vdW-DF2 put the 7 from the gas 0.56 eV (77%) too low, the 5 splittings on the surface 0.29 eV (31%) too low and the 3 recombinations 0.28 eV (22%) too high. In rev-vdW-DF2, 29 differences between them of over 0.2 eV (0.87 on average) were 58% off, and 86% had the right sign. So rev-vdW-DF2 missed our pass mark (0.2 eV and 25%, with differences under 50% off and 85% right in sign). RPBE met it. Trends between faces are barely tested. No measured case had a halogen, a precursor or a large ligand, or was on Mo or a silicide.", "In all 26 whole reactions that were checked against tabulated enthalpies (of metal halides, carbonyls and RuO₄), all four methods put the way from the gaseous precursor to the film too far uphill, by a mean 1.6 to 1.9 eV a molecule (47% to 57% of the mean size). Their spread doesn't show this error, and how it's shared among the steps is unknown.", "A random 162 steps were searched again on PET-MAD alone, about three times as hard and from another seed. In rev-vdW-DF2 its top was over 0.1 eV lower (about 14% of a typical barrier) in 24, and that much higher in 11. Only 10 of the lower ones were converged saddles that lead to the products, and those were at most 0.5 eV lower.", "As a test of the program alone, VASP made r²SCAN+rVV10 single points on the same structures for 1099 steps of smaller fragments without spin. Its barriers differed from our DFT code's by a mean 0.004 eV (0.6% of their mean size), and by at most 0.03."], "outcome": "The top is a saddle that was converged on DFT's forces, with a negative curvature along its mode. DFT relaxations from its two sides gave the structures before and after it. Those could stop at 0.05 eV/Å, so either may be a shelf and no true minimum.", "top_above_the_reactants_eV": {"rev-vdW-DF2": 0.43, "r²SCAN+rVV10": 0.52, "optB88-vdW": 0.42, "RPBE": 0.42, "range": "0.10 eV, 22% of their mean size (0.10 eV without RPBE)"}, "top_above_the_free_molecule_eV": {"rev-vdW-DF2": -1.75, "r²SCAN+rVV10": -1.92, "optB88-vdW": -1.72, "RPBE": -1.05, "range": "0.87 eV, 54% of their mean size (0.20 eV without RPBE)", "signs": "agree"}, "reaction_energy_eV": {"rev-vdW-DF2": -0.11, "r²SCAN+rVV10": -0.07, "optB88-vdW": -0.13, "RPBE": -0.17, "range": "0.10 eV, 83% of their mean size (0.06 eV without RPBE)", "signs": "agree"}, "rates": {"about": "By transition-state theory, at kT/h over the highest in free energy of the top and the two sides, with no tunnelling, diffusion or count of equivalent paths. Where two fragments meet, a constant is per site, and is to be multiplied by both coverages. The adsorbate's atoms vibrate harmonically on a rigid slab, with imaginary modes and those under 50 cm⁻¹ raised to that, which understates the entropy of what is loosely bound.", "°C": [200, 300, 400], "forward": {"rev-vdW-DF2_zero_point_change_to_the_top_eV": -0.07, "rev-vdW-DF2_prefactor_over_the_top_at_300_°C_per_s": "1.5e+13", "log10_rate_constant_per_s": {"rev-vdW-DF2": [9.4, 10.1, 10.6], "r²SCAN+rVV10": [8.3, 9.2, 9.9], "optB88-vdW": [9.4, 10.1, 10.6], "RPBE": [9.4, 10.1, 10.6], "range": [1.1, 0.9, 0.7], "range_without_RPBE": [1.1, 0.9, 0.7]}}, "backward": {"rev-vdW-DF2_zero_point_change_to_the_top_eV": -0.05, "rev-vdW-DF2_prefactor_over_the_top_at_300_°C_per_s": "9.6e+12", "log10_rate_constant_per_s": {"rev-vdW-DF2": [7.7, 8.7, 9.3], "r²SCAN+rVV10": [7.1, 8.2, 8.9], "optB88-vdW": [7.5, 8.5, 9.2], "RPBE": [7.1, 8.1, 8.9], "range": [0.6, 0.6, 0.4], "range_without_RPBE": [0.6, 0.5, 0.4]}}, "from_the_gas": {"about": "Of an ideal gas that is trapped at every collision, and then either leaves or takes this step, on 15 sites a nm².", "collisions_per_site_and_s_at_10_Pa": [11000.0, 9600.0, 8900.0], "log10_chance_per_collision": {"rev-vdW-DF2": [0.0, 0.0, 0.0], "r²SCAN+rVV10": [0.0, 0.0, 0.0], "optB88-vdW": [0.0, 0.0, 0.0], "RPBE": [0.0, 0.0, 0.0], "range": [0.0, 0.0, 0.0], "range_without_RPBE": [0.0, 0.0, 0.0]}}}, "in_rev-vdW-DF2": {"apart": {"AlH(CH3)2*": "Al to 4 Al; C to 1 Al; H to 1 Al", "Al(CH3)2*": "Al to 4 Al; C to 1 Al", "H*": "H to 1 Al"}, "along_the_path": {"before": {"eV_against_the_top_on_the_structures_mesh": -0.43, "parting_Al1–H10_Å": 1.82, "bonded": "Al to 4 Al; C to 1 Al; H to 1 Al"}, "top": {"eV_against_the_top_on_the_structures_mesh": 0.0, "parting_Al1–H10_Å": 3.35, "bonded": "Al to 4 Al; C to 1 Al; H to 1 Al"}, "after": {"eV_against_the_top_on_the_structures_mesh": -0.43, "parting_Al1–H10_Å": 4.67, "bonded": "Al to 4 Al; C to 1 Al; H to 1 Al"}}, "at_the_top": {"bonds_to_the_slab_Å": {"Al1–Al(s)": [2.58, 2.72, 2.91, 3.15], "C2–Al(s)": [2.12], "H10–Al(s)": [1.69]}, "own_bonds_Å": {"Al1–C2": 2.29, "Al1–C6": 1.97}, "bader_charge_e": "not given, as its basins were doubtful", "work_function_eV": {"clean": 4.22, "with_it": 4.18}, "largest_move_of_a_slab_atom_Å": 0.15, "wavenumbers_cm-1": "370i 48 77 103 117 130 141 154 204 243 378 486 581 612 618 639 658 1165 1184 1367 1375 1395 1402 1421 2850 2928 2937 3001 3004 3011", "structure_Å": "Al1 0.00 0.00 2.01; C2 0.98 -2.07 2.20; H3 0.12 -2.42 2.79; H4 1.64 -1.45 2.84; H5 1.61 -2.97 2.04; C6 0.07 0.50 3.91; H7 -0.54 1.40 4.08; H8 -0.32 -0.30 4.56; H9 1.10 0.73 4.23; H10 3.29 -0.19 1.40; Al(s) -1.64 -0.45 0.07; Al(s) 0.82 -2.04 0.09; Al(s) 0.09 1.88 0.04; Al(s) 2.44 0.35 0.04"}}, "run_times": ["a search for a fragment's poses with the learned potential PET-MAD (94 atoms): 1,160 s on 16 vCPUs (Intel Xeon).", "a search for a step's saddles with the learned potential PET-MAD (94 atoms): 2,448 s on 16 vCPUs (AMD EPYC).", "rev-vdW-DF2 search for a saddle and its ends in our DFT code, with the learned potential PET-MAD choosing the steps, 2 runs (94 atoms): 756 to 1,006 s each on 16 vCPUs (AMD EPYC, Intel Xeon).", "rev-vdW-DF2 relaxation of a slab in our DFT code (84 atoms): 53 s on 16 vCPUs (Intel Xeon).", "rev-vdW-DF2 single point on a slab in our DFT code, with a search for lower electronic states, 3 runs (84 to 94 atoms): 37 to 812 s each on 16 vCPUs (AMD EPYC, Intel Xeon).", "r²SCAN+rVV10 single point on a slab in our DFT code, with a search for lower electronic states, 2 runs (84 to 94 atoms): 130 to 418 s each on 16 vCPUs (AMD EPYC, Intel Xeon).", "optB88-vdW single point on a slab in our DFT code, with a search for lower electronic states, 2 runs (84 to 94 atoms): 73 to 80 s each on 16 vCPUs (Intel Xeon).", "RPBE single point on a slab in our DFT code, with a search for lower electronic states, 2 runs (84 to 94 atoms): 34 to 44 s each on 16 vCPUs (AMD EPYC, Intel Xeon).", "searches for saddles and their ends with a learned potential, and not DFT (94 atoms): 19 s on one shared H100.", "rev-vdW-DF2 force constants of an adsorbate by finite differences in our DFT code, 2 runs (94 atoms): 368 to 426 s each on 16 vCPUs (AMD EPYC)."]}